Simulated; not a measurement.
{"formula": "BaAl2Si2", "space_group": "Pnma", "property": "surface energy and work function", "of": {"face": "(1 0 1)", "terminations": ["Si, with Al at 0.23 Å and Si at 0.34 Å beneath it as cut", "Si, with Al at 0.21 Å and Si at 0.61 Å beneath it as cut"]}, "method": {"name": "r²SCAN on a slab", "program": "dft", "known_error": "In our r²SCAN tests, work functions were 0.2 eV too low on average and up to 0.7 (37 faces of 16 crystals), and five elements' mean surface energies within 21% of measurement; compounds' are untested."}, "notes": ["The surface stress is rough: in our test on one face of a metal, it went from 0.8 to 1.9 N/m with the mesh and the thickness.", "The slab's two sides differ, so its energy and stress are their means, and any pair of numbers is in the order of the terminations.", "The slab is bare and stoichiometric. A learned potential (PET-OMat) chose its cut and starting positions, from which r²SCAN relaxed it, with its middle held. A reconstruction may have been missed, and no other thickness was tried."], "values": {"mean_surface_energy_J_per_m2": 0.86, "work_function_eV": [4.12, 4.12], "mean_tensile_surface_stress_averaged_over_directions_N_per_m": 0.4, "outer_atoms_move_out_from_slab_middle_A": [{"Si": -0.05}, {"Si": 0.15}]}, "structure": {"cell": {"a": 10.156, "b": 4.234, "c": 10.898}, "sites": [["Ba", "4c", 0.2479, 0.25, 0.1751], ["Al", "4c", 0.0407, 0.25, 0.8824], ["Al", "4c", 0.1005, 0.25, 0.4528], ["Si", "4c", 0.3539, 0.25, 0.4589], ["Si", "4c", 0.477, 0.25, 0.844]], "relaxed_in": "r²SCAN", "starting_structure": "a measured one from the Crystallography Open Database", "slab": {"atoms": 40, "thickness_A": 14.9, "surface_cell": {"a": 4.23, "b": 14.9, "gamma": 90.0}}}, "ground_state": {"method": "r²SCAN", "program": "dft", "energy_above_hull_meV_per_atom": 0, "magnetic_order": "none"}, "notes_on_the_results": {"notes": ["The cut breaks 14.3 Ba–Al (3.38 to 3.84 Å), 11.1 Ba–Si (3.27 to 3.62 Å) and 6.3 Al–Si (2.55 to 2.57 Å) bonds per nm², for the two new faces together.", "Another cut of this face gives 1.0 J/m², as the mean of its two sides."]}, "run_times": {"this_property": ["The learned potential PET-OMat, first guess at the structure, which DFT may not use (20 atoms): 11 s on 4 vCPUs (AMD EPYC).", "The learned potential PET-OMat, screening and relaxations of candidate slabs, 3 runs (at most 112 atoms): from 48 s (1 face) to 2.9 min (12 faces) on 16 vCPUs, summing to 6.2 min.", "r²SCAN relaxation in a fixed cell, 4 runs (cell with vacuum): from 17 s (20 atoms, 36 k-points, 5 steps) to 2.2 min (80 atoms, 20 k-points, 7 steps) on 16 vCPUs (AMD EPYC), summing to 4.7 min.", "r²SCAN single point, 7 runs: from 20 s (20 atoms, 468 k-points) to 1.9 min (80 atoms, 35 k-points, cell with vacuum) on 16 vCPUs (AMD EPYC), summing to 6.0 min.", "Together these used 4.5 vCPU-hours.", "These runs were for 4 cuts of its faces together."]}}